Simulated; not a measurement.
{"formula": "La3NbO7", "space_group": "Pnma", "property": "orbital make-up of the electronic states", "method": {"name": "r²SCAN, with Löwdin's projections of the states", "program": "our DFT code", "known_error": "In our tests on 61 crystals, our DFT code and VASP agreed within 0.05 eV on a centre and 1 point on a share nine times in ten, but another choice of orbitals often changes a share by 10 to 60% of itself, and typically moves a centre by 0.1 eV, or by 0.3 for an early metal's d and 0.7 for a metal's p."}, "notes": ["Our DFT code projects the states on free atoms' orbitals, made orthogonal by Löwdin's method, and our own script averages over energy, so counts and shares are approximate.", "A shell's centre is the mean energy of the middle 80% of its filled states, over all its element's atoms, and its marks are the means around their 10% and 90% points. Its count includes its share of the bonds, so a formally empty shell has one too.", "What a shell has below the lowest energy that is counted, as in the 2s bands of N, O and F, is left out, so its count can be short.", "Energies are from the valence-band top, and states are counted down to −12 eV. A shell may have gaps between its marks, so its centre is a mean and needn't be a level. Weight in a distant band can pull a mark far out, and the centre too.", "The shares of the highest filled and the lowest empty state are means over any states that are degenerate with them. Those within 0.3 eV can differ, since a flatter band nearby can outweigh that state.", "The rest of the states lies in shells that aren't named, such as most elements' outer s, or in no orbital, as between the atoms. Most metals' empty p shells aren't projected on, so their neighbours' counts and shares take in part of that weight.", "The d shell of La is wide enough to take in part of the neighbours' states, so its weight in the filled states can be too high.", "The f shell of La is empty in the free atom, so its count is mixed in from other states, and its weight in the filled states depends much on the projection.", "r²SCAN puts the empty f levels of La too low, so their share of the lowest empty states can be too high.", "The remaining notes are on the crystal's structure and ground state.", "In a wide-gap oxide of Ti, V, Nb, Ta, Mo or W, the gap in r²SCAN is typically 0 to 15% below the measured edge of absorption, by our tests."], "values": {"filled_shells": {"La 5d": {"electrons_per_atom": 1.1, "centre_eV": -2.04, "lower_mark_eV": -3.5, "upper_mark_eV": -0.8}, "La 4f": {"electrons_per_atom": 0.2, "centre_eV": -1.05, "lower_mark_eV": -2.5, "upper_mark_eV": -0.3}, "Nb 4d": {"electrons_per_atom": 2.5, "centre_eV": -3.42, "lower_mark_eV": -4.5, "upper_mark_eV": -2.0}, "O 2p": {"electrons_per_atom": 4.8, "centre_eV": -1.66, "lower_mark_eV": -3.5, "upper_mark_eV": -0.5}}, "shares_within_0.3_eV_of_the_valence_band_top_percent": {"O 2p": 89, "La 4f": 4, "La 5d": 2, "the rest": 5}, "shares_within_0.3_eV_of_the_conduction_band_bottom_percent": {"Nb 4d": 68, "O 2p": 19, "La 5d": 5, "La 4f": 5, "the rest": 2}, "shares_of_the_highest_filled_state_percent": {"O 2p": 90, "La 4f": 4, "La 5d": 1, "the rest": 4}, "shares_of_the_lowest_empty_state_percent": {"Nb 4d": 70, "O 2p": 18, "La 4f": 7, "La 5d": 4, "the rest": 1}}, "structure": {"cell": {"a": 7.763, "b": 11.17, "c": 7.683}, "sites": [["La", "4c", 0.0077, 0.25, 0.2192], ["La", "8d", 0.2491, 0.5239, 0.0486], ["Nb", "4c", 0.5062, 0.25, 0.752], ["O", "4c", 0.2461, 0.25, 0.6803], ["O", "8d", 0.0331, 0.129, 0.9472], ["O", "8d", 0.0399, 0.6189, 0.4108], ["O", "8d", 0.2535, 0.1187, 0.2744]], "relaxed_in": "r²SCAN", "starting_structure": "a measured one from the Crystallography Open Database"}, "ground_state": {"method": "r²SCAN", "program": "our DFT code", "energy_above_hull_meV_per_atom": 0, "magnetic_order": "none"}, "run_times": {"this_property": ["Our DFT code, r²SCAN single point with density of states (44 atoms, 48 k-points, 280-point k-mesh for the density of states): 2.2 min on 16 vCPUs (Intel Xeon)."]}}